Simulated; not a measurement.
{"formula": "K3Zn2Cl2F5", "space_group": "I4/mmm", "property": "spin–orbit splittings at the band edges", "method": {"name": "r²SCAN with spin–orbit coupling", "program": "dft", "known_error": "In our tests on 11 semiconductors with no atom heavier than tellurium, r²SCAN's split-off energies were typically 5% under the measured ones (in Carrier and Wei, arXiv:cond-mat/0403409), while its gaps are usually too narrow, and its spin splittings have had only one test against measurement (Sakano et al., arXiv:1205.3005)."}, "notes": ["The bands, and so the gap, were made self-consistent with spin–orbit coupling, with no atom moved.", "The crystal has an inversion, which with time reversal keeps every level twofold, so no band's spins are split.", "Coordinates of k are in the reciprocal axes of the conventional cell.", "The remaining notes are on the crystal's structure and ground state.", "The gap of a halide in r²SCAN is typically 25 to 35% too narrow, by our tests."], "values": {"r²SCAN_gap_without_the_coupling_eV": 4.81, "r²SCAN_gap_with_the_coupling_eV": 4.8, "valence_top_at": "zone-boundary point k = (0.5, 0.5, 0)", "conduction_bottom_at": "Γ", "valence_spin_splitting_meV": 0, "valence_spin_splitting_coefficient_α_eV_Å": 0, "conduction_spin_splitting_meV": 0, "conduction_spin_splitting_coefficient_α_eV_Å": 0}, "structure": {"cell": {"a": 4.189, "c": 22.896}, "sites": [["K", "2a", 0, 0, 0], ["K", "4e", 0, 0, 0.1661], ["Zn", "4e", 0, 0, 0.4131], ["Cl", "4e", 0, 0, 0.3092], ["F", "2b", 0, 0, 0.5], ["F", "8g", 0, 0.5, 0.0841]], "relaxed_in": "r²SCAN", "starting_structure": "a calculated one, made by putting other elements into a structure from the Materials Project or the Crystallography Open Database and relaxing it with the learned potential PET-OMat"}, "ground_state": {"method": "r²SCAN", "program": "dft", "energy_above_hull_meV_per_atom": 15, "magnetic_order": "none"}, "notes_on_the_results": {"notes": ["Without the coupling, neither edge is a threefold level that lies clear of the other bands, so no split-off energy is given."]}, "run_times": {"this_property": ["r²SCAN+SOC single point with band energies (12 atoms, 49 k-points, with a search for the band edges over many further k-points): 17 s on 16 vCPUs (Intel Xeon)."]}}